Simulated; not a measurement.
{"formula": "RbYSeS", "space_group": "P6_3mc", "property": "Bader charges", "method": {"name": "r²SCAN+rVV10, with Bader's analysis of the density", "program": "our DFT code", "known_error": "In our tests on over 100 crystals, our DFT code's and VASP's mean charges of an element differed by 0.01 e in the median, and by about 0.3 e at most, in perchlorates, where our DFT code's match a calculation with all the electrons."}, "notes": ["A Bader charge is not an oxidation state: in a salt it's usually smaller, and in an alloy it also counts how the atoms share the space.", "Our own script averages the atoms' charges, and gives any maximum of the density on a bond between two like atoms of a non-metal or metalloid to those atoms.", "The remaining notes are on the crystal's structure and ground state.", "The gap in r²SCAN+rVV10 is typically 20 to 30% too narrow, by our tests."], "structure": {"cell": {"a": 4.115, "c": 15.536}, "sites": [["Rb", "2b", "1/3", "2/3", 0], ["Y", "2a", 0, 0, 0.2422], ["Se", "2b", "1/3", "2/3", 0.3456], ["S", "2b", "1/3", "2/3", 0.6497]], "relaxed_in": "r²SCAN+rVV10", "starting_structure": "a calculated one from the Open Quantum Materials Database"}, "values": {"mean_charges_e": {"Rb": 0.79, "Y": 2.01, "Se": -1.37, "S": -1.43}, "mean_basin_volumes_Å3": {"Rb": 27.7, "Y": 15.0, "Se": 37.2, "S": 34.0}}, "ground_state": {"method": "r²SCAN+rVV10", "program": "our DFT code", "energy_above_hull_meV_per_atom": 7, "magnetic_order": "none"}, "run_times": {"this_property": ["Our DFT code, r²SCAN+rVV10 single point with Bader charges (8 atoms, 243 k-points): 31 s on 4 vCPUs (Intel Xeon)."]}}